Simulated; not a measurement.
{"formula": "La3YO6", "space_group": "Ia-3", "property": "point defect", "of": {"defect": "Zr on La's site"}, "method": {"name": "HSE06 supercell at one k-point, with the atoms relaxed from where r²SCAN left them after a search in PBEsol, and corrected for its size, with r²SCAN's changes of energy in a larger supercell of 160 atoms", "program": "VASP 6.6.1, with our DFT code for the band gap and the permittivities, and pydefect 0.10.1 for the correction", "known_error": "Twenty donors' levels were 0.13 eV from measured ones on average, but the eight deeper than 0.1 eV were 0.3 off and the worst 1.2; those tests had no larger supercell and no relaxation in the hybrid."}, "notes": ["Where Zr has a partly filled d or f shell, its levels are less sure, since its starting structures and spins come from semilocal functionals, and a hybrid too can misplace such a shell. Much of the conduction-band bottom lies on La, whose 4f levels r²SCAN misplaces, so the defect's levels are less sure than usual.", "Only the nearest neighbours are listed, so longer bonds may be left out.", "The remaining notes are on the crystal's structure and ground state.", "The gap in r²SCAN is typically 20 to 30% too narrow, by our tests."], "caution": "Some of these results are doubtful; see the notes after them.", "structure": {"cell": {"a": 11.192}, "sites": [["La", "24d", 0.2815, 0, 0.25], ["Y", "8a", 0, 0, 0], ["O", "48e", 0.0954, 0.1343, 0.6266]], "relaxed_in": "r²SCAN", "starting_structure": "an ordered model of a disordered alloy, made by putting other elements into a structure from the Materials Project or the Crystallography Open Database and relaxing it with the learned potential PET-OMat"}, "values": {"host_band_gap_eV": 4.53, "stable_charges": [1, 0], "transition_levels": [{"charges": "+1/0", "above_valence_band_eV": null, "below_conduction_band_eV": null}]}, "ground_state": {"method": "r²SCAN", "program": "our DFT code", "energy_above_hull_meV_per_atom": 23, "magnetic_order": "none"}, "notes_on_the_results": {"notes": ["Charges from +1 to −1 were calculated, in a supercell of 80 atoms whose images lie 11.2 Å apart. There, at one mean-value k-point, away from Γ, VASP relaxed 15 defect structures with PBEsol, and then, with r²SCAN, the best at each charge that the defect held. A relaxation stops, often at its first step in the second functional, once it is predicted to gain under 4 meV more in the first or 8 meV in the second, and that gain is counted. One that runs out of steps may have up to 50 meV left. The size correction (after Kumagai and Oba) uses a static permittivity of 16.4.", "VASP then relaxed the perfect cell and three of the defect's structures in HSE06, on the same lattice. The perfect cell's atoms moved by up to 0.01 Å, which gained 0.02 eV, and the defect's structures were given the same moves beforehand. The valence-band top is the perfect cell's highest level, moved by r²SCAN's step from its k-point to the true top. The gap of 4.53 eV is HSE06's by our DFT code on r²SCAN's structure, plus the 0.01 eV by which relaxing widened it at the cell's k-point.", "A carrier that is widely spread in r²SCAN isn't shown to be localised in the hybrid. In so small a cell its exchange with itself and the size correction then make its level too deep, so that isn't settled.", "With r²SCAN, VASP also relaxed the states that are stable or nearly so in a larger supercell, of 160 atoms whose images lie 15.8 Å apart, and corrected them likewise. That changed their energies by −0.04 eV at +1 and +0.03 eV at −1. HSE06 wasn't run in that cell, and its energies at those charges are given the same changes.", "As the Fermi level rises through the gap, the defect's charge goes from +1 to 0. (+1/0) isn't settled, and came out 4.37 eV above the valence-band top and 0.16 eV below the conduction-band bottom. No negative state was found to be stable in the gap (though the crossing (0/−1) lies only 0.33 eV inside the conduction band).", "Counting from the valence-band top, the study from r²SCAN's energies, in HSE06's gap of 4.52 eV on r²SCAN's structure, has (+1/0) not settled.", "At a charge of +1, it has 6 O at 2.12 to 2.22 Å, where La had 6 O at 2.42 to 2.45 Å. At a charge of 0, with one unpaired electron and 67% of the atoms' spin on six La, it has 6 O at 2.11 to 2.23 Å, where La had 6 O at 2.42 to 2.45 Å.", "At a charge of −1 it can rearrange, but the best such structure that was found misses being stable by 0.33 eV where it comes nearest: it has 5 O at 2.11 to 2.42 Å, where La had 6 O at 2.42 to 2.45 Å (of which 1 O is now 3.31 Å away), and lies 0.5 Å off the site.", "The defect's own relaxation in HSE06 gained 0.02 eV at +1, 0.06 eV at 0 and 0.03 eV at −1. At a charge of 0 the hybrid started from a structure that may spread the electron too far in so polar a crystal, so its level may be deeper.", "The following capture's numbers are only for information, and aren't settled, since its level isn't. At a charge of 0 the defect can capture a hole from the valence-band top, which frees 4.37 eV. The atoms then move, by 2.7 amu^½ Å in mass-weighted distance, and give 0.81 eV to phonons, so the emission peaks at 3.56 eV. Of that relaxation, 0.15 eV is the correction for the cell's size, mostly for the ions' polarisation beyond it. The motion and its forces are only those within the cell. By the forces that set off that motion, the phonons' mean energy is 48 meV, and so the Huang–Rhys factor is 17. That makes the band 0.47 eV wide at half its height in the cold, and 0.54 eV at 300 K. The two states' parabolas cross 3.9 eV up, which is the classical barrier to capture without light. Any error in HSE06's gap passes into these energies.", "HSE06 often makes so wide a gap too narrow, by a few tenths of an eV or, in the widest, by over 2 eV, so levels may lie further from one edge or both than is given, and one just inside the true gap may be missed.", "The remaining notes are on the crystal's structure and ground state.", "Another structure of this formula, one built by analogy in space group R-3, lies 20 meV per atom below the crystal."]}, "run_times": {"this_property": ["Our DFT code, r²SCAN single point (40 atoms, 3×3×3 k-mesh): 16 s on 4 vCPUs (AMD EPYC).", "Our DFT code, HSE06 single point with band energies (40 atoms, 2×2×2 k-mesh, bands at 1 k-point): 2.9 min on 16 vCPUs (AMD EPYC).", "Our DFT code, r²SCAN single point with band energies (40 atoms, 3×3×3 k-mesh, bands at 4 k-points): 8 s on 16 vCPUs (AMD EPYC).", "Our DFT code, r²SCAN DFPT Γ-point phonons, permittivity and Born charges with their ground state (40 atoms, 3×3×3 k-mesh, further k-points of its own for the field's response): 2.1 min on 16 vCPUs (AMD EPYC).", "pydefect, finite-size charge corrections, 28 runs: 2 to 11 s each on 4 vCPUs, summing to 1.7 min.", "Its runs, timed or not, include those on the perfect crystal, and the semilocal search for the defect's structures."]}}